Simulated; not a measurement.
{"property": "adsorption energy beyond DFT", "adsorbate": "Hf(NMe2)4", "adsorbate_name": "tetrakis(dimethylamido)hafnium", "adsorbate_formula": "C8H24HfN4", "surface": "a free monolayer of MoS₂", "series": ["Adsorption of compounds of Hf on a free monolayer of MoS₂, changing the ligands", "Adsorption of the compounds M(NMe2)4 on a free monolayer of MoS₂, changing the central atom M", "Adsorption of Hf(NMe2)4 on layered materials, changing the material"], "definition": "The energy of the slab with one adsorbate, less those of the relaxed clean slab and the free adsorbate, so that a negative one means binding. It has no zero-point, thermal or spin–orbit term.", "slab": "The sheet has the bulk crystal's lattice, and one atom is held so that it can't drift. Its cell has 32 S and 16 Mo, and one adsorbate on one side, which is 0.72 per nm².", "structures": "A value beyond DFT is from single points on r²SCAN+rVV10's lattice and structures, and not at its own minimum. The structure with the adsorbate is the lowest found in which it stays whole, from poses that learned potentials proposed. Its Hf is near enough to the surface's S for a long or partial bond.", "methods": {"RPA": "Exact exchange and the RPA's correlation on PBEsol's orbitals, with PAW, cutoffs of 570 eV for the orbitals and 200 eV for the response, and the DFT code's own corrections for that cutoff and for the mesh. It takes the whole slab, without spin, in a cell 22 Å high, with the k-point (0.5, 0.5), and the free adsorbate in a box. rSE adds renormalised single excitations.", "the functionals": "Plane-wave PAW DFT, with a dipole correction and Gaussian smearing of 0.01 eV, extrapolated to none. r²SCAN+rVV10 relaxed the slabs at a cutoff of 570 eV with a shifted 2×2 mesh. rev-vdW-DF2, RPBE-D3, HSE06-D3 and ωB97M-V are self-consistent single points on those structures, at 510 eV (570 for ωB97M-V). D3 is the dftd3 library's, with zero damping for RPBE and Becke–Johnson damping for HSE06. The free adsorbate is in a box, at Γ, relaxed from a conformer that the learned potential OrbMol chose. The DFT code's cutoffs are the middle of a smooth edge, and its single points have its search for lower electronic states. The slab's runs have no spin, and that with the adsorbate was tested for a magnetic state."}, "known_errors": {"beyond DFT": "This sort of face and adsorbate is unchecked against measurements. rSE can overshoot in bonds to a metal with an empty d shell, as it did by 0.23 eV (29%) against 13 measurements on TiO₂. In 76 adsorptions on covalent faces, mostly weak ones (with a median of 0.4 eV), correcting a cluster to CCSD(T) moved RPA+rSE by 0.03 eV (6%) on average, and the RPA alone lay 0.09 eV (17%) from the result. In tests of convergence alone, a finer mesh or a higher response cutoff moved the RPA by 0.01 eV (1%) on average.", "the functionals": "Against 9 measured energies of hydrocarbons, N₂ and CO on graphite or graphene, r²SCAN+rVV10 passed our check. It missed them by 0.01 eV on average (3% of their mean), and changes between like cases by 0.02 eV (7%). The other methods' errors in the energies were 6% in rev-vdW-DF2 and 6% in RPBE-D3. None of those adsorbates had Hf, so this case counts as unchecked. In 76 adsorptions of molecules on silicon and, less often, its oxide and nitride, mostly weak ones, the mean differences from our values corrected to CCSD(T) were 8% (0.05 eV) for r²SCAN+rVV10, 10% for rev-vdW-DF2, 12% for ωB97M-V, 15% for RPBE-D3 and 17% for HSE06-D3. In 70 random cases, two searches that were at least as thorough as this one differed by over 0.05 eV in five (by up to 1.2 eV, or about 50%), and in a sixth only one of them found a minimum with the molecule whole. So a lower structure is missed in a few per cent or more. In 25 cases, 1.3 to 2 times the area moved the energy by 0.02 eV on average (1%), and 0.19 at most. In 27 cases on nine crystalline faces, a slab half as thick again moved it by 0.01 eV on average (1%) and 0.08 at most, but on rutile TiO₂(110) the thickness moved it by up to 0.3 eV (12%)."}, "doubts": ["Some of these results are doubtful; see the notes after them."], "adsorption_energy_eV": {"RPA+rSE": -0.93, "RPA": -0.44, "r²SCAN+rVV10": -0.74, "rev-vdW-DF2": -0.67, "RPBE-D3": -0.76, "HSE06-D3": -1.08, "ωB97M-V": -0.86}, "agreement": "All the methods agree on the sign.", "parts_of_RPA+rSE_eV": {"without_correlation": 2.18, "RPA_correlation": -2.62, "single_excitations": -0.49}, "structure": {"about": "In Å, from the slab's nearest atom, with z along the outward normal.", "cell_ang": [[12.693, 0.0, 0.0], [-6.346, 10.992, 0.0], [0.0, 0.0, 27.0]], "adsorbate": ["Hf -3.17 0.04 3.45", "C -5.48 -1.72 3.32", "N -4.05 -1.78 3.07", "C -3.59 -3.15 3.16", "H -6.05 -2.22 2.52", "H -5.76 -2.21 4.27", "H -5.84 -0.69 3.35", "H -3.68 -3.54 4.18", "H -2.56 -3.24 2.83", "H -4.19 -3.81 2.51", "C -0.18 1.26 3.13", "N -1.16 0.20 3.15", "C -0.52 -1.08 3.40", "H 0.64 1.04 2.44", "H -0.63 2.21 2.80", "H 0.26 1.42 4.12", "H -1.26 -1.86 3.60", "H 0.13 -1.04 4.29", "H 0.10 -1.41 2.56", "C -5.76 2.00 3.10", "N -4.35 1.68 3.08", "C -3.57 2.86 3.43", "H -6.36 1.17 2.72", "H -5.98 2.87 2.47", "H -6.10 2.25 4.11", "H -2.51 2.61 3.59", "H -3.60 3.62 2.64", "H -3.92 3.32 4.37", "C -4.38 0.11 6.22", "N -3.13 0.11 5.49", "C -2.01 0.18 6.39", "H -5.24 0.10 5.54", "H -4.47 -0.77 6.88", "H -4.49 1.00 6.86", "H -1.07 0.22 5.84", "H -2.05 1.07 7.04", "H -1.96 -0.70 7.06"], "nearest_atoms_of_the_slab": ["S 0.00 0.00 0.00", "S -4.75 2.75 0.00", "S -4.76 -2.74 0.00", "S -6.34 0.00 0.01", "S -1.59 2.75 0.01", "S -1.58 -2.74 0.01", "S 1.59 2.75 0.01", "S -7.93 2.75 0.01", "S -7.93 -2.74 0.01", "S -3.17 -5.49 0.01", "S 1.59 -2.74 0.01", "S -3.17 5.50 0.01", "S -3.17 0.01 0.02", "S -6.34 5.50 0.01", "S 3.18 0.01 0.01", "S -6.34 -5.49 0.01"]}, "notes_on_the_results": {"doubts": ["Single excitations make 45% or more of RPA+rSE's value, and in such cases it has mostly bound more strongly than CCSD(T), by about a quarter."]}, "run_times": ["the RPA on PBEsol's orbitals, in the DFT code, 2 runs (48 to 85 atoms): 60 to 80 s each on one H100.", "the RPA on PBEsol's orbitals, for the free adsorbate, in the DFT code (37 atoms): 140 s on one H200."]}